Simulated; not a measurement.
{"formula": "ScNbO4", "space_group": "Pnc2", "property": "point defect", "of": {"defect": "interstitial Sc"}, "method": {"name": "HSE06 supercell at one k-point, with the atoms held where r²SCAN left them after a search in PBEsol, and corrected for its size", "program": "VASP 6.6.1, with our DFT code for the band gap and the permittivities, and pydefect 0.10.1 for the correction"}, "notes": ["Charges from +3 to −1 were calculated, in a supercell of 96 atoms whose images lie 11.2 Å apart. There, at one mean-value k-point, away from Γ, VASP relaxed twelve defect structures with PBEsol, and then, with r²SCAN, the best at each charge that the defect held. A relaxation stops, often at its first step in the second functional, once it is predicted to gain under 4 meV more in the first or 8 meV in the second, and that gain is counted. One that runs out of steps may have up to 50 meV left. The size correction (after Kumagai and Oba) uses a static permittivity of 18 to 29 by axis.", "VASP then ran HSE06 on five of the defect's structures and on the perfect cell, with the atoms held. Those are the states that were stable in r²SCAN or might become so, with any other spin that lay lowest in PBEsol but that neither of the two could hold, and the hybrid hasn't tested any other charge. The valence-band top is the perfect cell's highest level, moved by r²SCAN's step from its k-point to the true top, and the gap of 4.9 eV is HSE06's by our DFT code.", "Where Sc has a partly filled d or f shell, its levels are less sure, since its structures and spins come from semilocal functionals, and a hybrid too can misplace such a shell.", "Each charge's spin was chosen at a k-point that splits degenerate levels, and in PBEsol unless another came close there, so a higher one may be the true one. Only its likeliest places were calculated, so a lower one may have been missed. Only the nearest neighbours are listed, so longer bonds may be left out.", "In such a compound of Nb, HSE06's gap may be too wide as well as too narrow, and the levels' depths err with it.", "The remaining notes are on the crystal's structure and ground state.", "In a wide-gap oxide of Ti, V, Nb, Ta, Mo or W, the gap in r²SCAN is typically 0 to 15% below the measured edge of absorption, by our tests."], "caution": "Some of these results are doubtful; see the notes after them.", "structure": {"cell": {"a": 5.104, "b": 4.813, "c": 5.705}, "sites": [["Sc", "2a", 0, 0, 0], ["Nb", "2b", 0.5, 0, 0.3667], ["O", "4c", 0.189, 0.2115, 0.2853], ["O", "4c", 0.337, 0.7397, 0.5658]], "relaxed_in": "r²SCAN", "starting_structure": "a calculated one from the Alexandria database"}, "values": {"host_band_gap_eV": 4.92, "stable_charges": [3, 0], "further_charges_may_be_stable": true, "transition_levels": [{"charges": "+3/0", "above_valence_band_eV": 3.95, "below_conduction_band_eV": 0.97}]}, "ground_state": {"method": "r²SCAN", "program": "our DFT code", "energy_above_hull_meV_per_atom": 14, "magnetic_order": "none"}, "notes_on_the_results": {"notes": ["A carrier is widely spread in the hybrid. In so small a cell its exchange with itself and the size correction then make its level too deep, so that isn't settled.", "A charge of −1 isn't counted, since its last carriers are probably the band's own, which only so small a cell holds near the defect.", "As the Fermi level rises through the gap, the defect's charge seems to go from +3 to 0, then −1. (+3/0) lies 3.95 eV above the valence-band top and 0.97 eV below the conduction-band bottom. It takes more than one electron at once (negative U), and there the charge +2 lies 0.01 eV higher and +1 lies 0.14 eV higher. (0/−1) isn't settled, and came out 4.92 eV above the valence-band top and 0.00 eV below the conduction-band bottom.", "Counting from the valence-band top, the study from r²SCAN's energies, in the same gap, has (+3/+2) at 3.81 eV; (+2/0) at 4.05 eV.", "At a charge of +3, it has 6 O at 2.01 to 2.07 Å. At a charge of 0, with one unpaired electron and 87% of the atoms' spin on three Nb, it has 6 O at 2.07 to 2.11 Å. At a charge of −1, it has 6 O at 2.06 to 2.12 Å.", "At a charge of −1 a carrier has a wide orbital, which in so small a cell gains up to 0.12 eV too much by exchange with itself, so it may be bound that much less.", "The remaining notes are on the crystal's structure and ground state.", "The crystal lies 14 meV per atom above another structure of this formula, one from the Materials Project in space group P2/c."], "on_the_method": {"known_error": "This sort of defect wasn't checked systematically, but donors' levels deeper than 0.1 eV were 0.3 eV from measured ones on average, and anion vacancies' 0.5 eV."}}, "run_times": {"this_property": ["Our DFT code, r²SCAN single point (12 atoms, 72 k-points): 8 s on 4 vCPUs (AMD EPYC).", "Our DFT code, HSE06 single point with band energies (12 atoms, 36 k-points, bands at 2 k-points): 35 s on 16 vCPUs (AMD EPYC).", "Our DFT code, r²SCAN single point with band energies (12 atoms, 128 k-points, bands at 4 k-points): 10 s on 4 vCPUs (AMD EPYC).", "Our DFT code, r²SCAN DFPT Γ-point phonons, permittivity and Born charges with their ground state (12 atoms, 72 k-points, further k-points of its own for the field's response): 21 s on 16 vCPUs (AMD EPYC).", "pydefect, finite-size charge corrections, 18 runs: 2 to 3 s each on 4 vCPUs (AMD EPYC), summing to 38 s.", "Its runs, timed or not, include those on the perfect crystal, and the semilocal search for the defect's structures."]}}